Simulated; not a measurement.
{"formula": "Ti6Mn5Si", "space_group": "Pmmn", "property": "Bader charges", "method": {"name": "r²SCAN, with Bader's analysis of the density", "program": "our DFT code", "known_error": "In our tests on over 100 crystals, our DFT code's and VASP's mean charges of an element differed by 0.01 e in the median, and by about 0.3 e at most, in perchlorates, where our DFT code's match a calculation with all the electrons."}, "notes": ["Sites are numbered by element in the order of the structure's list, and are given only where an element's atoms differ by 0.05 e or more.", "A Bader charge is not an oxidation state: in a salt it's usually smaller, and in an alloy it also counts how the atoms share the space.", "Our own script averages the atoms' charges, and gives any maximum of the density on a bond between two like atoms of a non-metal or metalloid to those atoms.", "Electrons between the atoms, as in an electride, count as an atom's unless the density has a maximum there.", "The remaining notes are on the crystal's structure and ground state.", "r²SCAN can give a metal moments that are too large, or that the real one lacks, and can choose the wrong order."], "values": {"mean_charges_e": {"Ti": 1.15, "Mn": -1.07, "Si": -1.57}, "charges_of_unlike_sites_e": {"Ti1": 1.09, "Ti2": 1.21, "Ti3": 1.15, "Mn1": -1.14, "Mn2": -1.06, "Mn3": -0.89, "Mn4": -1.27, "Mn5": -0.97}, "mean_basin_volumes_Å3": {"Ti": 10.3, "Mn": 16.6, "Si": 20.0}}, "structure": {"origin_choice": 2, "cell": {"a": 4.256, "b": 6.036, "c": 12.826}, "sites": [["Ti", "4e", 0.25, 0.0052, 0.0895], ["Ti", "4e", 0.25, 0.0069, 0.4241], ["Ti", "4e", 0.25, 0.5138, 0.7401], ["Mn", "2a", 0.25, 0.25, 0.2523], ["Mn", "2a", 0.25, 0.25, 0.5898], ["Mn", "2a", 0.25, 0.25, 0.9201], ["Mn", "2b", 0.25, 0.75, 0.5822], ["Mn", "2b", 0.25, 0.75, 0.9215], ["Si", "2b", 0.25, 0.75, 0.2598]], "relaxed_in": "r²SCAN", "starting_structure": "a calculated one from the Alexandria database"}, "ground_state": {"method": "r²SCAN", "program": "our DFT code", "energy_above_hull_meV_per_atom": 48, "magnetic_order": "antiferromagnetic"}, "notes_on_the_results": {"notes": ["The remaining notes are on the crystal's structure and ground state.", "The crystal's relaxation began in space group Immm with 12 atoms in the primitive cell, and didn't keep that symmetry.", "Against the structure on which the magnetic orders were first compared, the lowest one's relaxation shifts atoms by up to 0.13 Å."]}, "run_times": {"this_property": ["Our DFT code, r²SCAN single point with Bader charges (48 atoms, 128 k-points, spin-polarised): 5.8 min on 16 vCPUs (AMD EPYC)."]}}